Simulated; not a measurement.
{"formula": "Sr2Pd2In", "space_group": "C2/c", "property": "vacancy", "of": {"defect": "In vacancy", "charge": 0}, "method": {"name": "r²SCAN supercell, relaxed in a fixed cell", "program": "dft", "known_error": "In 25 pure metals the vacancy's energy was 0.3 eV from the measured one on average and up to 1.1 eV off; no alloy or metallic compound was checked, and of magnetic compounds only two oxides, whose O vacancies were 0.3 and 0.9 eV too high."}, "notes": ["It is in a supercell of 60 atoms that repeats every 10.5 Å.", "In the compound the chemical potential of In is at most its element's, and wherever it is lower, the vacancy costs less by as much."], "caution": "The crystal's structure or ground state is in some doubt; see the notes after the results.", "values": {"formation_energy_with_its_atom_put_in_its_element_eV": 2.3, "the_same_with_no_atom_moved_eV": 2.41, "element_as": "tetragonal In (space group I4/mmm)", "change_of_net_moment_muB": 0.0}, "structure": {"cell": {"a": 10.469, "b": 6.052, "c": 8.35, "beta": 103.7}, "sites": [["Sr", "8f", 0.1484, 0.1409, 0.1474], ["Pd", "8f", 0.1338, 0.3634, 0.503], ["In", "4e", 0, 0.6332, 0.25]], "relaxed_in": "r²SCAN", "starting_structure": "a measured one from the Crystallography Open Database"}, "ground_state": {"method": "r²SCAN", "program": "dft", "energy_above_hull_meV_per_atom": 0, "magnetic_order": "none"}, "notes_on_the_results": {"notes": ["Relaxing moves the nearest atoms: 4 Pd by 0.16 Å outwards on average.", "A learned potential (PET-OMat) gave DFT its first guess, and found no other low minimum by pushing the atoms around this vacancy.", "The remaining notes are on the crystal's structure and ground state.", "Learned potentials relaxed some other structures of this formula and put them higher, and DFT didn't calculate them, so one may still be lower."]}, "run_times": {"this_property": ["The learned potential PET-OMat, relaxations of a supercell with a vacancy (59 atoms, 1 defect position): 38 s on 16 vCPUs (AMD EPYC).", "r²SCAN relaxation in a fixed cell, 2 runs (12 k-points, 4 steps): 93 s (59 atoms) and 94 s (60 atoms) on 16 vCPUs.", "r²SCAN single point, 5 runs: from 28 s (10 atoms, 576 k-points) to 5.6 min (59 atoms, 96 k-points) on 16 vCPUs, summing to 9.4 min.", "r²SCAN single point (10 atoms, 72 k-points): 14 s on 4 vCPUs (Intel Xeon).", "Together these used 3.5 vCPU-hours.", "Its runs, timed or not, include those on the perfect crystal, but not any shared ones behind its element's energy."]}}